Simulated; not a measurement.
{"formula": "CeW2Si2C", "space_group": "P4/mmm", "property": "orbital make-up of the electronic states", "method": {"name": "r²SCAN, with Löwdin's projections of the states", "program": "our DFT code", "known_error": "In our tests on 61 crystals, our DFT code and VASP agreed within 0.05 eV on a centre and 1 point on a share nine times in ten, but another choice of orbitals often changes a share by 10 to 60% of itself, and typically moves a centre by 0.1 eV, or by 0.3 for an early metal's d and 0.7 for a metal's p."}, "notes": ["Our DFT code projects the states on free atoms' orbitals, made orthogonal by Löwdin's method, and our own script averages over energy, so counts and shares are approximate.", "A shell's centre is the mean energy of the middle 80% of its filled states, over all its element's atoms, and its marks are the means around their 10% and 90% points. Its count includes its share of the bonds, so a formally empty shell has one too.", "Energies are from the Fermi level, and states are counted down to −12 eV, or −17 for Ce 5d, W 5d, Si 3p and C 2p. A shell may have gaps between its marks, so its centre is a mean and needn't be a level. Weight in a distant band can pull a mark far out, and the centre too.", "Densities of states are of both spins, and are converged to about 5%, except beside narrow peaks and in dips. Those at the Fermi level are averaged over about 0.1 eV, so beside a steep edge they take in its tail.", "The rest of the states lies in shells that aren't named, such as most elements' outer s, or in no orbital, as between the atoms. Most metals' empty p shells aren't projected on, so their neighbours' counts and shares take in part of that weight.", "The d shell of Ce is wide enough to take in part of the neighbours' states, so its weight in the filled states and at the Fermi level can be too high.", "These states are calculated without spin–orbit coupling, which would split Ce 4f and W 5d.", "The remaining notes are on the crystal's structure and ground state.", "r²SCAN leaves the 4f electron of trivalent Ce at the Fermi level, which can make an insulator a metal. A partly filled 4f shell has several states in r²SCAN, and a calculation can end in one that is up to 0.1 eV per atom above the lowest.", "r²SCAN can give a metal moments that are too large, or that the real one lacks, and can choose the wrong order."], "values": {"filled_shells": {"Ce 5d": {"electrons_per_atom": 2.3, "centre_eV": -3.49, "lower_mark_eV": null, "upper_mark_eV": -0.7}, "Ce 4f": {"electrons_per_atom": 1.2, "centre_eV": -0.57, "lower_mark_eV": -2.5, "upper_mark_eV": -0.1}, "W 5d": {"electrons_per_atom": 5.0, "centre_eV": -3.38, "lower_mark_eV": -7.7, "upper_mark_eV": -0.8}, "Si 3p": {"electrons_per_atom": 2.8, "centre_eV": -3.83, "lower_mark_eV": -7.3, "upper_mark_eV": -1.6}, "C 2p": {"electrons_per_atom": 3.2, "centre_eV": -4.69, "lower_mark_eV": -6.8, "upper_mark_eV": -2.2}}, "states_at_the_fermi_level_per_eV_per_atom": 0.42, "mean_states_per_eV_per_atom_in_ranges_from_the_fermi_level": {"−1.5 to 0 eV": 0.53, "−0.3 to 0 eV": 0.56, "0 to 0.3 eV": 0.56, "0 to 1.5 eV": 1.57}, "shares_at_the_fermi_level_percent": {"Ce 4f": 37, "W 5d": 35, "Ce 5d": 10, "Si 3p": 9, "C 2p": 4, "the rest": 4}, "states_at_the_fermi_level_per_eV_per_atom_of_its_element": {"Ce 5d": 0.26, "Ce 4f": 0.91, "W 5d": 0.44, "Si 3p": 0.12, "C 2p": 0.11}}, "structure": {"cell": {"a": 4.211, "c": 5.383}, "sites": [["Ce", "1a", 0, 0, 0], ["W", "2e", 0, 0.5, 0.5], ["Si", "2h", 0.5, 0.5, 0.22], ["C", "1b", 0, 0, 0.5]], "relaxed_in": "r²SCAN", "starting_structure": "a calculated one, made by putting other elements into a structure from the Materials Project or the Crystallography Open Database and relaxing it with the learned potential PET-OMat"}, "ground_state": {"method": "r²SCAN", "program": "our DFT code", "energy_above_hull_meV_per_atom": 0, "magnetic_order": "antiferromagnetic"}, "notes_on_the_results": {"notes": ["Part of Ce 5d lies far down, among the s bands, which pull its lower mark down to −9.1 eV, so that isn't given as a value.", "Within 1.5 eV of the Fermi level the density of states, per eV and atom and averaged over about 0.1 eV, is highest (3.22) at +1.35 eV. Within 1.5 eV of the Fermi level it is lowest (0.32) at −0.90 eV."]}, "run_times": {"this_property": ["Our DFT code, r²SCAN single point with density of states (12 atoms, 252 k-points, 1,452-point k-mesh for the density of states, spin-polarised): 69 s on 16 vCPUs (Intel Xeon)."]}}